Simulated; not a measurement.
{"formula": "Ti3Co2Sn3", "space_group": "P-62m", "property": "Bader charges", "method": {"name": "r²SCAN, with Bader's analysis of the density", "program": "our DFT code", "known_error": "In our tests on over 100 crystals, our DFT code's and VASP's mean charges of an element differed by 0.01 e in the median, and by about 0.3 e at most, in perchlorates, where our DFT code's match a calculation with all the electrons."}, "notes": ["A Bader charge is not an oxidation state: in a salt it's usually smaller, and in an alloy it also counts how the atoms share the space.", "Our own script averages the atoms' charges, and gives any maximum of the density on a bond between two like atoms of a non-metal or metalloid to those atoms.", "Electrons between the atoms, as in an electride, count as an atom's unless the density has a maximum there.", "The values leave out spin–orbit coupling.", "The remaining notes are on the crystal's structure and ground state.", "r²SCAN puts the magnetic metals Cr, Fe and Co too low in energy beside many of their compounds, so one that has been made can seem unstable, most of all where that element is among its competing phases.", "r²SCAN can give a metal moments that are too large, or that the real one lacks, and can choose the wrong order."], "structure": {"cell": {"a": 7.103, "c": 3.101}, "sites": [["Ti", "3f", 0.3953, 0, 0], ["Co", "2d", "1/3", "2/3", 0.5], ["Sn", "3g", 0.7397, 0, 0.5]], "relaxed_in": "r²SCAN", "starting_structure": "a calculated one from the Alexandria database"}, "values": {"mean_charges_e": {"Ti": 1.25, "Co": -0.99, "Sn": -0.59}, "mean_basin_volumes_Å3": {"Ti": 11.0, "Co": 16.6, "Sn": 23.1}}, "ground_state": {"method": "r²SCAN", "program": "our DFT code", "energy_above_hull_meV_per_atom": 98, "magnetic_order": "antiferromagnetic"}, "run_times": {"this_property": ["Our DFT code, r²SCAN single point with Bader charges (8 atoms, 784 k-points, spin-polarised): 22 s on 16 vCPUs (AMD EPYC)."]}}